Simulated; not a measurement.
{"formula": "FeNi2Al4", "space_group": "R-3m", "property": "optical response and colour of a metal", "method": {"name": "r²SCAN", "program": "dft", "known_error": "In our tests on 21 metals, its reflectance near 633 nm missed the measured one by 4 percentage points in the median, but by 19 to 28 in copper, TiN and AuAl₂, and in an earlier test by 38 in VN."}, "notes": ["The spectrum is that of independent particles, without local fields or spin–orbit coupling. The free electrons' damping isn't calculated, but taken as 0.1 eV. The transitions between bands are smeared by 0.1 eV, and their lifetimes, which would smooth peaks and dips, are left out.", "A reflectance is a flat surface's at normal incidence, and the colour is that of its mirror reflection in daylight. They and ε are means over polarisations. The film is free-standing and has that mean ε, and the sunlight is AM1.5G. The sphere is far smaller than the wavelength, and a value for a range is a mean over photon energy.", "These are the figures of the magnetic order that is given, and can change much with that order. The plasma energy and colour can be far off if the moments are false. Its magnetic order, with its orbitals, has less symmetry than the structure, and so adds to any difference between polarisations. Domains, or warmth, would average that part out.", "The lowest plasmon is taken as the first energy at which ε₁ rises through zero with an ε₂ under 2, or under 5 if that zero is sharp. The strongest peak of energy loss can lie far higher. Over 8 eV ε₁ often grazes zero, so the plasmon can be many eV wide, and another zero could have counted. Its energy hasn't been tested against measurement.", "The remaining notes are on the crystal's structure and ground state.", "r²SCAN puts the magnetic metals Cr, Fe and Co too low in energy beside many of their compounds, so one that has been made can seem unstable, most of all where that element is among its competing phases.", "A non-collinear magnetic order, of which none was calculated, may be lower.", "r²SCAN can give a metal moments that are too large, or that the real one lacks, and can choose the wrong order."], "caution": "The crystal's structure or ground state is in some doubt; see the notes after the results.", "values": {"unscreened_plasma_energy_of_free_electrons_eV": 3.17, "polarisation_of_plasmon_and_onset": "across c", "lowest_plasmon_eV": 17.87, "interband_onset_eV": null, "reflectance_percent": {"450 nm": 39, "550 nm": 52, "633 nm": 57, "650 nm": 57}, "permittivity_at_633_nm": {"ε1": -3.8, "ε2": 20}, "interband_ε2": {"0.5 eV": 49, "0.75 eV": 46, "1 eV": 34, "1.25 eV": 28, "1.5 eV": 28, "2 eV": 19, "3 eV": 9.5, "5 eV": 10}, "plasmonic_quality_−ε1/ε2_at_633_nm": 0.19, "colour_CIELAB": {"L*": 77, "a*": 0, "b*": 13, "C*": 13}, "sunlight_absorbed_by_an_opaque_piece_percent": 45, "daylight_through_a_10_nm_film_percent": 30, "width_of_hyperbolic_range_eV": null, "absorption_of_a_small_sphere_in_water_um2_per_um3": {"400 to 700 nm": 19, "700 to 1350 nm": 5.1}, "mean_interband_ε2_from_800_to_2500_nm": 36}, "structure": {"cell": {"a": 4.038, "c": 19.517}, "sites": [["Fe", "3a", 0, 0, 0], ["Ni", "6c", 0, 0, 0.2537], ["Al", "6c", 0, 0, 0.129], ["Al", "6c", 0, 0, 0.3803]], "relaxed_in": "r²SCAN", "starting_structure": "a calculated one from the Alexandria database"}, "ground_state": {"method": "r²SCAN", "program": "dft", "energy_above_hull_meV_per_atom": 19, "magnetic_order": "antiferromagnetic"}, "notes_on_the_results": {"notes": ["The free electrons' plasma energy is 3.17 eV (3.5 across c and 2.3 along c). The plasmon is given for light polarised across c, where the crystal conducts best. That polarisation's ε₁ first rises through zero at 1.22 eV, but with an ε₂ of 27 that is too damped to count as a plasmon. The lowest zero that is sharp, or has little loss, is the plasmon at 17.87 eV.", "Up to 8 eV, the mean ε₂ of the transitions between bands has a local peak of 15 at 4.2 eV. For light polarised across c, the ε₂ of the transitions between bands is already over 1 at 0.3 eV, the lowest energy that is looked at, so no onset is given. A clear window, in which it stays under 1 just above the plasmon, is looked for only where the plasmon lies under 5 eV.", "At 633 nm, depending on the polarisation, the reflectance runs from 54 to 62%, a contrast of 8 points.", "Between 0.5 and 5 eV, a small sphere of it in water absorbs with its most prominent peak at 2.65 eV, where its cross-section for each volume is 26 μm² per μm³ and ε is −1.1 + 9.9i for the polarisation that absorbs most. By 5 eV that cross-section has risen further, to 49. The sphere's plasmon needs ε₁ near −3.5 and a small ε₂.", "From 0.3 eV, the lowest energy that is looked at, to 1.69 eV, ε₁ is negative for one polarisation and positive for another, and that is the widest of several such stretches. But to count as hyperbolic it has to be larger in size than ε₂ in both, and no such range is 0.05 eV wide. Within that stretch it comes nearest at 0.48 eV, where ε is −12 + 59i across c and 20 + 55i along c.", "The order of its spins splits polarisations that the structure makes alike, so its contrast between polarisations and any hyperbolic range may owe something to that order, and aren't given as values.", "The remaining notes are on the crystal's structure and ground state.", "In its magnetic order, a distortion strains the crystal by up to 1.7% and shifts atoms by up to 0.06 Å, which is averaged out in the structure that is given."]}, "run_times": {"this_property": ["r²SCAN single point with independent-particle optics (14 atoms, 490 k-points, 245-point k-mesh for the optics, 154 bands, k·p interpolation between the k-points, spin-polarised): 90 s on 16 vCPUs (AMD EPYC)."]}}